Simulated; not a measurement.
{"material": "amorphous SiO₂/largely crystalline HfO₂ with an oxide layer of 50% Lu and 50% Pa", "family": "dipole layers between amorphous silica and largely crystalline hafnia", "design": {"dopant": "Lu", "codopant": "Pa", "share": 50}, "added_cations_1e14_per_cm2": {"Lu": 3.63, "Pa": 3.63}, "method": "Learned potentials made this structure. NEP89 quenched the two films, and PET-MAD relaxed them, and then, with every mass set to 25 u, melted the middle of the stack at 5000 K, held it at 3200 K for 4.5 ps, cooled it to 1400 K in 9 ps and then to 100 K, and relaxed it. r²SCAN at 500 eV (PAW, Γ point, dipole correction) then relaxed it for up to 12 steps, towards 0.12 eV/Å. Atoms tagged 0 stayed where the potentials put them, and those tagged 2 moved as one body. The undoped stacks' and crystalline oxides' values were calculated beforehand in the DFT code, with the same PAW files. A threshold shift is the vacuum step of a blank, which is the same stack with a layer of HfO₂, less this stack's.", "check_against_measurements": "This method missed its check: for six elements, differences between mean shifts were 0.32 V off, where 0.25 was allowed and predicting no change gives 0.44. That supports a large change's direction, and not its size. The other quantities are unchecked. No measured shift was compared for Lu. No measured shift was compared for Pa.", "limits": "There is no silicon channel, gate metal or fixed charge, and the layer was put at the interface by hand. The potentials have no explicit long-range electrostatics. PET-MAD's energies favour large dipoles more than r²SCAN's do, so it probably exaggerates differences between layers. The slab's free faces can set its gap. The melt's height is fixed by an assumed volume for each oxide, which the added thickness mostly repeats.", "note": "This is one small glass. Its step scatters from glass to glass by 0.6 to 1.2 V, depending on the layer, so only the mean of many is a prediction. A state's shares are as the DFT code divides it among the atoms, and another division would give other shares.", "zero_of_the_shifts": "The blank only adds HfO₂ to HfO₂, which should shift nothing, yet its vacuum step lies 0.26 ± 0.05 V from that of the stack with no layer, for an unknown cause. So the zero of these shifts is unsure by about that much, and those from the blank were mostly more negative than the measured ones.", "threshold_shift_of_all_cells_V": {"mean": 0.011, "standard_error": 0.061, "cells": 128, "mean_from_the_stack_with_no_layer": 0.276}, "r2SCAN": {"vacuum_step_hafnia_less_silica_eV": -0.983, "slab_gap_eV": 3.011, "highest_filled_state_shares": {"O": 0.95, "Si": 0.0, "Hf": 0.04, "Lu": 0.0, "Pa": 0.01}, "lowest_empty_state_shares": {"O": 0.09, "Si": 0.0, "Hf": 0.0, "Lu": 0.0, "Pa": 0.9}, "threshold_shift_V": -0.576, "largest_force_left_eV_per_angstrom": 0.117, "dopants": {"Lu": {"effective_coordination_number": 5.09, "oxygen_bond_angstrom": 2.212, "share_of_its_oxygens_on_Si": 0.6, "share_of_its_oxygens_on_Hf": 0.4}, "Pa": {"effective_coordination_number": 5.35, "oxygen_bond_angstrom": 2.172, "share_of_its_oxygens_on_Si": 0.36, "share_of_its_oxygens_on_Hf": 0.59}}, "Si_O_Si_bridges": 40, "oxygens_on_one_Si": 16, "O_O_bonds": 0}, "structure_from_the_learned_potentials": {"cell_angstrom": [10.5, 10.5, 29.0], "elements": "O O Si O O O O Si Si O O Si O O O Si O O Si Si Si O O Si O O O Si O O Si Si O O O O O Si Si O O O Si Si O O Si O O Si O O O O O O O O O Si O Si Si O O O O Si Si O O Si O Hf O Hf O Hf Hf O O Hf Hf O O O O Hf O O O O O O O Hf O Hf O Hf O Hf O O Hf O O Hf O O O Hf O Hf O O O O O Hf O O O Hf O O O O Hf Hf O Hf Hf Hf O O O Hf O O O O O Hf O O O Lu O O O Pa Pa Lu O O O O O Lu Lu Pa O O O Pa O O", "tags": "011101000101001110010010000011001100010010101110111010100001101011110111112211121121222211222112111112122111222222221111121112121221121222211222111111111111111111111111", "positions_angstrom": [[2.293, 9.936, 7.03], [7.092, 0.04, 10.471], [7.916, 5.118, 14.31], [2.612, 5.649, 10.53], [10.026, 10.475, 7.235], [10.271, 8.69, 15.618], [7.614, 9.796, 5.926], [3.198, 8.731, 6.436], [0.568, 2.601, 8.503], [9.768, 0.896, 14.171], [9.346, 1.275, 5.138], [3.675, 0.225, 11.36], [1.461, 1.271, 8.511], [9.196, 4.045, 5.27], [0.654, 6.325, 12.387], [6.883, 5.892, 9.551], [7.123, 0.681, 15.739], [6.15, 9.936, 8.082], [1.002, 10.329, 7.93], [6.529, 4.104, 11.746], [3.392, 6.002, 7.312], [3.493, 7.612, 7.589], [10.006, 3.909, 11.632], [0.441, 7.893, 5.636], [5.853, 1.203, 6.12], [0.282, 7.858, 7.277], [1.754, 5.787, 7.378], [6.083, 5.442, 6.578], [6.945, 7.33, 10.291], [4.565, 0.421, 10.022], [0.398, 6.431, 8.087], [9.341, 2.633, 6.059], [5.913, 4.948, 10.492], [3.56, 3.264, 10.592], [2.081, 8.043, 5.364], [0.166, 2.857, 6.961], [4.703, 9.292, 5.954], [2.921, 4.354, 9.594], [6.062, 10.117, 6.466], [10.09, 9.16, 5.054], [1.763, 1.949, 15.18], [6.029, 2.026, 8.581], [2.932, 4.897, 14.359], [9.2, 10.286, 5.83], [0.709, 9.438, 9.237], [1.51, 3.768, 9.084], [1.069, 9.494, 10.799], [9.614, 5.577, 7.492], [10.298, 9.675, 11.756], [3.805, 3.014, 12.173], [9.686, 2.646, 9.404], [6.267, 6.156, 8.02], [4.221, 9.37, 12.077], [4.55, 5.86, 6.111], [2.12, 0.184, 11.015], [10.116, 6.56, 5.124], [7.469, 5.895, 5.804], [5.995, 3.833, 6.581], [8.076, 2.392, 7.039], [6.03, 0.524, 9.312], [7.302, 5.051, 12.792], [9.087, 5.544, 5.915], [8.968, 3.699, 10.442], [3.85, 4.76, 8.282], [1.872, 8.111, 11.109], [2.622, 10.316, 16.398], [7.713, 5.102, 18.067], [1.367, 6.588, 10.962], [6.465, 2.39, 7.063], [7.633, 2.983, 11.191], [0.345, 6.518, 9.676], [5.958, 0.615, 14.644], [4.644, 10.128, 18.231], [8.497, 1.156, 19.757], [4.665, 0.622, 21.936], [8.157, 1.884, 23.515], [10.206, 0.467, 16.872], [3.163, 8.743, 17.698], [6.409, 6.362, 17.065], [6.403, 3.035, 23.944], [1.714, 9.15, 13.926], [4.586, 0.893, 19.84], [9.903, 4.469, 22.413], [8.024, 10.232, 18.415], [4.664, 5.872, 21.931], [9.91, 0.593, 23.889], [1.153, 0.627, 21.932], [4.659, 7.131, 23.512], [9.864, 10.11, 20.263], [8.72, 3.717, 14.68], [9.912, 8.284, 23.942], [8.16, 8.6, 22.129], [4.661, 8.598, 22.124], [3.398, 6.281, 13.68], [9.34, 7.456, 19.244], [4.657, 1.884, 23.515], [5.108, 7.94, 17.058], [4.561, 5.893, 19.8], [2.648, 7.443, 16.195], [8.368, 5.866, 19.808], [4.896, 2.25, 18.042], [1.154, 1.884, 23.514], [3.208, 6.899, 18.708], [1.154, 3.351, 22.123], [1.156, 7.135, 23.509], [2.26, 3.478, 17.643], [0.873, 5.387, 18.228], [2.428, 5.546, 17.117], [6.413, 0.593, 23.887], [4.656, 3.346, 22.12], [2.906, 5.842, 23.874], [9.909, 9.721, 22.416], [8.152, 5.877, 21.932], [2.905, 4.465, 22.41], [8.154, 3.35, 22.125], [1.148, 5.875, 21.929], [8.29, 5.013, 9.697], [10.473, 2.03, 19.563], [6.502, 1.938, 20.042], [1.264, 0.364, 19.846], [5.037, 5.027, 18.007], [2.907, 8.282, 23.94], [5.298, 3.47, 12.547], [6.459, 3.407, 18.637], [1.268, 9.261, 18.453], [6.407, 5.842, 23.888], [6.161, 9.859, 20.304], [6.407, 8.283, 23.946], [0.87, 0.089, 15.23], [6.412, 9.717, 22.418], [8.165, 0.626, 21.934], [1.217, 3.769, 19.446], [6.363, 9.024, 18.49], [6.405, 4.468, 22.415], [6.258, 7.146, 19.352], [9.904, 3.036, 23.942], [2.907, 0.592, 23.883], [8.158, 7.132, 23.516], [2.906, 3.033, 23.94], [2.965, 4.586, 20.26], [9.835, 4.58, 20.271], [1.159, 8.601, 22.118], [9.903, 5.843, 23.884], [2.91, 9.717, 22.415], [3.042, 9.912, 20.32], [3.748, 1.436, 12.426], [7.723, 7.952, 17.166], [0.038, 4.539, 13.539], [2.66, 1.842, 19.631], [8.128, 2.434, 18.087], [6.395, 4.67, 20.29], [6.435, 8.743, 11.872], [3.702, 8.303, 14.216], [8.674, 0.539, 12.409], [4.938, 9.836, 14.83], [9.18, 6.149, 14.154], [5.672, 7.644, 13.384], [4.938, 1.857, 14.964], [3.772, 4.404, 15.646], [8.741, 1.856, 16.039], [10.159, 8.016, 13.525], [3.415, 2.1, 16.412], [1.482, 5.119, 15.094], [2.729, 3.814, 13.125], [8.25, 8.888, 12.871], [9.706, 8.843, 17.697], [6.611, 0.472, 13.147], [6.769, 5.536, 15.338]]}, "structure_after_r2SCAN": {"cell_angstrom": [10.5, 10.5, 29.0], "elements": "O O Si O O O O Si Si O O Si O O O Si O O Si Si Si O O Si O O O Si O O Si Si O O O O O Si Si O O O Si Si O O Si O O Si O O O O O O O O O Si O Si Si O O O O Si Si O O Si O Hf O Hf O Hf Hf O O Hf Hf O O O O Hf O O O O O O O Hf O Hf O Hf O Hf O O Hf O O Hf O O O Hf O Hf O O O O O Hf O O O Hf O O O O Hf Hf O Hf Hf Hf O O O Hf O O O O O Hf O O O Lu O O O Pa Pa Lu O O O O O Lu Lu Pa O O O Pa O O", "tags": "011101000101001110010010000011001100010010101110111010100001101011110111112211121121222211222112111112122111222222221111121112121221121222211222111111111111111111111111", "positions_angstrom": [[2.293, 9.936, 7.03], [7.3, 0.09, 10.359], [7.942, 5.219, 14.128], [2.663, 5.646, 10.501], [10.026, 10.475, 7.235], [10.256, 8.889, 15.377], [7.614, 9.796, 5.926], [3.198, 8.731, 6.436], [0.568, 2.601, 8.503], [9.794, 1.094, 13.952], [9.346, 1.275, 5.138], [3.738, 0.242, 11.38], [1.461, 1.271, 8.511], [9.196, 4.045, 5.27], [0.721, 6.354, 12.336], [6.895, 5.895, 9.532], [7.18, 0.742, 15.524], [6.15, 9.936, 8.082], [1.002, 10.329, 7.93], [6.551, 4.089, 11.646], [3.392, 6.002, 7.312], [3.493, 7.612, 7.589], [10.046, 3.942, 11.573], [0.441, 7.893, 5.636], [5.853, 1.203, 6.12], [0.282, 7.858, 7.277], [1.754, 5.787, 7.378], [6.083, 5.442, 6.578], [6.946, 7.316, 10.296], [4.763, 0.379, 10.143], [0.398, 6.431, 8.087], [9.341, 2.633, 6.059], [5.915, 4.901, 10.392], [3.582, 3.212, 10.514], [2.081, 8.043, 5.364], [0.166, 2.857, 6.961], [4.703, 9.292, 5.954], [2.924, 4.337, 9.571], [6.062, 10.117, 6.466], [10.09, 9.16, 5.054], [1.783, 2.118, 14.871], [6.029, 2.026, 8.581], [3.011, 5.059, 14.162], [9.2, 10.286, 5.83], [0.71, 9.423, 9.216], [1.493, 3.779, 9.083], [1.16, 9.514, 10.748], [9.614, 5.577, 7.492], [10.416, 9.756, 11.721], [3.831, 3.036, 12.1], [9.687, 2.62, 9.395], [6.267, 6.156, 8.02], [4.221, 9.379, 12.117], [4.55, 5.86, 6.111], [2.235, 0.194, 10.871], [10.116, 6.56, 5.124], [7.469, 5.895, 5.804], [5.995, 3.833, 6.581], [8.076, 2.392, 7.039], [6.143, 0.538, 9.298], [7.329, 5.098, 12.622], [9.087, 5.544, 5.915], [8.997, 3.718, 10.403], [3.85, 4.76, 8.282], [1.953, 8.125, 11.033], [2.588, 10.547, 16.224], [7.667, 5.312, 17.746], [1.432, 6.603, 10.921], [6.465, 2.39, 7.063], [7.676, 2.966, 11.139], [0.369, 6.521, 9.672], [5.98, 0.78, 14.462], [4.661, 10.377, 17.892], [8.475, 1.379, 19.45], [4.666, 0.833, 21.586], [8.158, 2.095, 23.165], [10.26, 0.654, 16.655], [3.108, 9.016, 17.609], [6.386, 6.595, 16.755], [6.404, 3.246, 23.594], [1.796, 9.285, 13.786], [4.592, 1.137, 19.51], [9.904, 4.68, 22.063], [8.018, 10.444, 18.095], [4.666, 6.083, 21.581], [9.911, 0.804, 23.54], [1.155, 0.838, 21.582], [4.66, 7.342, 23.162], [9.842, 10.314, 19.909], [8.737, 3.826, 14.532], [9.914, 8.496, 23.592], [8.162, 8.811, 21.779], [4.663, 8.81, 21.774], [3.546, 6.437, 13.542], [9.343, 7.637, 18.931], [4.659, 2.095, 23.165], [5.048, 8.147, 16.689], [4.59, 6.142, 19.514], [2.598, 7.655, 16.072], [8.366, 6.059, 19.478], [4.849, 2.495, 17.799], [1.156, 2.096, 23.164], [3.236, 7.201, 18.549], [1.155, 3.562, 21.773], [1.158, 7.346, 23.159], [2.231, 3.616, 17.33], [0.994, 5.597, 17.986], [2.578, 5.736, 16.922], [6.415, 0.805, 23.537], [4.658, 3.557, 21.77], [2.908, 6.053, 23.525], [9.911, 9.932, 22.066], [8.154, 6.088, 21.582], [2.907, 4.676, 22.06], [8.156, 3.561, 21.775], [1.15, 6.086, 21.579], [8.307, 5.019, 9.666], [10.447, 2.235, 19.246], [6.499, 2.18, 19.738], [1.226, 0.591, 19.508], [4.936, 5.289, 17.685], [2.908, 8.493, 23.591], [5.339, 3.449, 12.458], [6.438, 3.625, 18.316], [1.195, 9.433, 18.194], [6.409, 6.053, 23.538], [6.173, 10.084, 19.951], [6.408, 8.495, 23.596], [0.897, 0.255, 14.977], [6.414, 9.928, 22.068], [8.166, 0.838, 21.584], [1.242, 3.965, 19.152], [6.348, 9.258, 18.13], [6.407, 4.68, 22.065], [6.252, 7.377, 18.99], [9.906, 3.247, 23.592], [2.908, 0.804, 23.533], [8.16, 7.343, 23.166], [2.907, 3.244, 23.59], [2.996, 4.796, 19.918], [9.83, 4.783, 19.925], [1.161, 8.812, 21.768], [9.905, 6.054, 23.535], [2.912, 9.928, 22.066], [3.045, 10.085, 19.899], [3.72, 1.468, 12.43], [7.701, 8.161, 16.855], [0.112, 4.564, 13.479], [2.651, 2.048, 19.358], [8.104, 2.643, 17.786], [6.393, 4.892, 19.952], [6.447, 8.816, 11.81], [3.742, 8.445, 14.242], [8.705, 0.649, 12.183], [4.876, 10.098, 14.701], [9.204, 6.237, 13.993], [5.794, 7.867, 13.419], [5.076, 2.103, 14.821], [3.846, 4.506, 15.425], [8.767, 1.985, 15.798], [10.192, 8.101, 13.375], [3.411, 2.268, 16.148], [1.58, 5.318, 14.922], [2.777, 3.948, 12.964], [8.291, 8.982, 12.674], [9.662, 9.069, 17.436], [6.614, 0.552, 12.963], [6.758, 5.631, 15.107]]}, "run_times": ["melt and quench of 2 cells with the learned potential PET-MAD, 64 runs (168 atoms): 2,762 to 5,632 s each on 4 vCPUs (AMD EPYC, Intel Xeon).", "r²SCAN relaxation, 128 runs (168 atoms): 359 to 2,607 s each on 16 vCPUs (AMD EPYC, Intel Xeon).", "HSE06 single point, 4 runs (168 atoms): 468 to 1,078 s each on 16 vCPUs (AMD EPYC, Intel Xeon)."]}